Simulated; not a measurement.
{"conductor": "NiAl (CsCl type)", "boundary": "Σ3 (112)[1-10] symmetric tilt boundary", "disorientation_deg": 60.0, "guest": "Si in place of Ni", "series": ["The resistance that guests add to the Σ3 (112)[1-10] symmetric tilt boundary of NiAl (CsCl type)", "The resistance that Si adds to conductors' grain boundaries"], "method": "Landauer transmission at zero bias between two semi-infinite perfect crystals, from plane-wave PAW DFT in our DFT code, in r²SCAN, PBEsol and LAK (the meta-GGA of Lebeda, Aschebrock and Kümmel), all on one structure. The junction's potential comes from a slab of 86 atoms, with about 15 Å or more of each crystal, k-points that span 38 Å or more, a Gaussian smearing of 0.1 eV and no search for lower electronic states. Each crystal's potential comes from a bulk run of its own. The plane waves fade out smoothly around 480 eV in r²SCAN, 360 eV in PBEsol and 570 eV in LAK. The conductance per area, G, is averaged over the electrons' energies at 300 K, with the atoms at rest, and is summed over 1,122 inequivalent k-points in r²SCAN, which the program refined. With G₁ and G₂ the perfect crystals' ballistic conductances, the specific resistance is 1/G − (1/G₁ + 1/G₂)/2, a formula that takes the arriving electrons' directions to be randomised. 1 fΩ m² is 10⁻¹⁵ Ω m². Those sizes and methods are of the cell with 4.98 guests per nm². The clean boundary has the same cutoffs, in its own repeat.", "structure_found_by": "The clean boundary is flat, ordered and at 0 K. 1,011 trials on interatomic potentials, ranked by the learned potential PET-MAD, proposed its forms, at the crystal's own composition. r²SCAN relaxed the best in a periodic bicrystal, whose boundaries are about 13 Å apart, and this is the lowest that ended soundly, or the simplest that ties with it. It was then set between two perfect crystals at r²SCAN's lattice, which were held at the offset of that bicrystal's grains, and r²SCAN relaxed the 20 Å between them again, in a slab with about 7 Å or more of each. At 1.24 guests per nm², a learned potential proposed the guest's sites, r²SCAN relaxed 4 of them, and the lowest sound one was taken. Each denser cell starts from that site in a smaller repeat, with no new search, so it needn't be the lowest form at its coverage, and whether it would form wasn't calculated. Every cell was relaxed as a bicrystal with guests at one of its two boundaries, whose grains could part and slide, and then between perfect crystals as the clean one was. The guests are an ordered array, and not a random one. The dilute guest had no moment over 0.1 μB, so no cell has spin.", "tests": "On 15 ordered grain boundaries in 11 conductors, 25 Å of each crystal in the slab changed the resistance by at most 0.5%. Relaxing a region about 10 Å thicker around each of those boundaries changed its resistance by at most 2%. As a second code, SIESTA with TBtrans repeated 200 of our smaller ordered boundaries in PBEsol, on the same structures and by the same formula. Of those, 95 had a guest, and 183 were drawn at random. It gave no result on 2 more. Our DFT code's whole resistance differed from SIESTA's by a median 1.3%, and by at most 20%. In seven null tests, in which the guest was the host's own atom in a shaken supercell, the resistance came within 1.5% of the clean boundary's, and our margin for a real change is twice that. Without the refined run, what the guests add in the main method moved by a median 0.2% of the clean boundary's resistance, and by at most 3%, in 51 cells of 19 cases. A null test at copper's coherent twin was then 3.6% off, so without that run the margin is 7% at a boundary that reflects under a tenth.", "lab_check": "We found no usable measurement of what a known amount of an impurity adds to a boundary's resistance. On elemental metals' clean boundaries this method missed its lab check, as in earlier studies, since real polycrystals resisted up to several times as much.", "the_dilute_site": {"about": "In r²SCAN, PBEsol and RPBE, on r²SCAN's structures, scaled to each method's lattice, at a fixed length and at 0 K. A negative energy favours the boundary over the guest's lowest such site in the bulk. In 20 tests, twice the area moved such an energy by about 0.04 eV on average (3 to 6% of the mean size), and by 0.2 eV at most. The lab check above isn't of these energies.", "sort": "in place of Ni", "distance_from_the_boundary's_plane_A": 0.94, "segregation_energy_eV": {"r²SCAN": -0.6, "PBEsol": -0.58, "RPBE": -0.53}}, "by_coverage": [{"guests_per_nm2": 1.24, "guests'_spacing_along_their_rows_and_between_those_A": [9.5, 8.5], "doubts": ["Some of these results are doubtful; see the notes after them."], "results": {"r²SCAN": {"specific_resistance_fOhm_m2": 0.365, "conductance_per_fOhm_m2": 0.7576, "perfect_crystal's_ballistic_conductance_per_fOhm_m2": 1.05, "percent_of_channels_reflected": 27.6, "program's_estimate_of_the_k_sum's_error_in_the_conductance_percent": 0.6}, "PBEsol": {"specific_resistance_fOhm_m2": 0.352, "conductance_per_fOhm_m2": 0.7671, "perfect_crystal's_ballistic_conductance_per_fOhm_m2": 1.05, "percent_of_channels_reflected": 27.0, "program's_estimate_of_the_k_sum's_error_in_the_conductance_percent": 0.6}, "LAK": {"specific_resistance_fOhm_m2": 0.38, "conductance_per_fOhm_m2": 0.7482, "perfect_crystal's_ballistic_conductance_per_fOhm_m2": 1.05, "percent_of_channels_reflected": 28.4, "program's_estimate_of_the_k_sum's_error_in_the_conductance_percent": 0.6}}, "clean_boundary's_specific_resistance_fOhm_m2": {"r²SCAN": 0.291, "PBEsol": 0.281, "LAK": 0.306}, "added_resistance_fOhm_m2": {"r²SCAN": 0.074, "PBEsol": 0.071, "LAK": 0.074}, "added_as_percent_of_the_clean": {"r²SCAN": 25, "PBEsol": 25, "LAK": 24}, "agreement": "All 3 methods with a value have it raise the resistance, by 24% to 25%.", "in_r²SCAN": {"guest's_neighbours_within_1.25_times_its_shortest_bonds_A": {"Ni": [2.23, 2.53, 2.53], "Al": [2.49, 2.61, 2.61, 2.63, 2.63, 2.7, 2.84]}, "widening_over_the_clean_boundary_A": 0.03, "grains'_slide_from_the_start_A": 0.11, "largest_change_in_a_distance_under_3.5_A_from_the_start_A": 0.09, "guest's_Bader_charge_e": "left out, as the program doubted its basins"}, "notes_on_the_results": {"doubts": ["In r²SCAN and PBEsol and LAK this cell or the clean one lacks the second, refined self-consistent run, so their difference is less sure."]}}, {"guests_per_nm2": 2.49, "guests'_spacing_along_their_rows_and_between_those_A": [6.4, 6.3], "doubts": ["Some of these results are doubtful; see the notes after them."], "results": {"r²SCAN": {"specific_resistance_fOhm_m2": 0.532, "conductance_per_fOhm_m2": 0.6723, "perfect_crystal's_ballistic_conductance_per_fOhm_m2": 1.05, "percent_of_channels_reflected": 35.7, "program's_estimate_of_the_k_sum's_error_in_the_conductance_percent": 0.7}, "PBEsol": {"specific_resistance_fOhm_m2": 0.512, "conductance_per_fOhm_m2": 0.683, "perfect_crystal's_ballistic_conductance_per_fOhm_m2": 1.05, "percent_of_channels_reflected": 35.0, "program's_estimate_of_the_k_sum's_error_in_the_conductance_percent": 0.6}, "LAK": {"specific_resistance_fOhm_m2": 0.549, "conductance_per_fOhm_m2": 0.6637, "perfect_crystal's_ballistic_conductance_per_fOhm_m2": 1.04, "percent_of_channels_reflected": 36.5, "program's_estimate_of_the_k_sum's_error_in_the_conductance_percent": 0.6}}, "clean_boundary's_specific_resistance_fOhm_m2": {"r²SCAN": 0.291, "PBEsol": 0.281, "LAK": 0.306}, "added_resistance_fOhm_m2": {"r²SCAN": 0.241, "PBEsol": 0.232, "LAK": 0.243}, "added_as_percent_of_the_clean": {"r²SCAN": 83, "PBEsol": 83, "LAK": 79}, "agreement": "All 3 methods with a value have it raise the resistance, by 79% to 83%.", "in_r²SCAN": {"guest's_neighbours_within_1.25_times_its_shortest_bonds_A": {"Ni": [2.23, 2.48, 2.49], "Al": [2.46, 2.61, 2.61, 2.67, 2.67, 2.71, 2.86, 2.92]}, "widening_over_the_clean_boundary_A": 0.09, "grains'_slide_from_the_start_A": 0.41, "largest_change_in_a_distance_under_3.5_A_from_the_start_A": 0.32, "guest's_Bader_charge_e": -1.34}, "notes_on_the_results": {"doubts": ["From its start at the searched site the grains slid by 0.4 Å, and neighbours' distances changed by up to 0.3 Å. So the boundary has changed its form, and the added resistance includes that.", "In r²SCAN and PBEsol and LAK this cell or the clean one lacks the second, refined self-consistent run, so their difference is less sure."]}}, {"guests_per_nm2": 4.98, "guests'_spacing_along_their_rows_and_between_those_A": [4.0, 5.0], "doubts": ["Some of these results are doubtful; see the notes after them."], "results": {"r²SCAN": {"specific_resistance_fOhm_m2": 0.817, "conductance_per_fOhm_m2": 0.5644, "perfect_crystal's_ballistic_conductance_per_fOhm_m2": 1.05, "percent_of_channels_reflected": 46.1, "program's_estimate_of_the_k_sum's_error_in_the_conductance_percent": 0.6}, "PBEsol": {"specific_resistance_fOhm_m2": 0.774, "conductance_per_fOhm_m2": 0.58, "perfect_crystal's_ballistic_conductance_per_fOhm_m2": 1.05, "percent_of_channels_reflected": 44.9, "program's_estimate_of_the_k_sum's_error_in_the_conductance_percent": 0.5}, "LAK": {"specific_resistance_fOhm_m2": 0.855, "conductance_per_fOhm_m2": 0.5523, "perfect_crystal's_ballistic_conductance_per_fOhm_m2": 1.05, "percent_of_channels_reflected": 47.2, "program's_estimate_of_the_k_sum's_error_in_the_conductance_percent": 0.6}}, "clean_boundary's_specific_resistance_fOhm_m2": {"r²SCAN": 0.291, "PBEsol": 0.281, "LAK": 0.306}, "added_resistance_fOhm_m2": {"r²SCAN": 0.527, "PBEsol": 0.493, "LAK": 0.549}, "added_as_percent_of_the_clean": {"r²SCAN": 181, "PBEsol": 176, "LAK": 180}, "agreement": "All 3 methods with a value have it raise the resistance, by 176% to 181%.", "in_r²SCAN": {"guest's_neighbours_within_1.25_times_its_shortest_bonds_A": {"Ni": [2.27, 2.41, 2.41], "Al": [2.47, 2.6, 2.6, 2.68, 2.7, 2.72, 2.72]}, "widening_over_the_clean_boundary_A": 0.22, "grains'_slide_from_the_start_A": 0.5, "largest_change_in_a_distance_under_3.5_A_from_the_start_A": 0.48, "guest's_Bader_charge_e": -1.39}, "notes_on_the_results": {"doubts": ["From its start at the searched site the grains slid by 0.5 Å, and neighbours' distances changed by up to 0.5 Å. So the boundary has changed its form, and the added resistance includes that.", "In r²SCAN and PBEsol and LAK this cell or the clean one lacks the second, refined self-consistent run, so their difference is less sure."]}}], "the_boundary": {"about": "In r²SCAN, for the clean boundary in the periodic bicrystal. A bond joins unlike atoms within 3.1 Å. An atom is disturbed if its neighbours lie, as a root mean square, over a tenth of the shortest bond from their places in either grain.", "lattice_constants_A": [2.864, 2.864, 2.864], "energy_J_m2": 0.427, "excess_volume_A3_per_A2": 0.12, "repeat's_area_A2": 20.1, "the_boundary's_plane_is": "a mirror", "disturbed_atoms_per_nm2": 29.9, "net_bonds_missing_per_nm2": 10.0, "shortest_distances_A": {"bicrystal": {"Al–Al": 2.61, "Al–Ni": 2.43, "Ni–Ni": 2.52}, "bulk": {"Al–Al": 2.86, "Al–Ni": 2.48, "Ni–Ni": 2.86}}}, "structure_at_4.98_guests_per_nm2": {"guest's_place_among_the_atoms_between_counted_from_0": 15, "repeat_in_the_plane_A": [[4.05, 0.0, 0.0], [0.0, 4.9602, 0.0]], "lower_crystal": {"fills_the_heights_below_A": 2.971, "vectors_A": [[4.05, 0.0, 0.0], [0.0, 4.9602, 0.0], [-2.025, 1.6534, 1.1691]], "atoms_A": [["Ni", 1.012, 3.262, 3.556], ["Al", 1.012, 4.088, 5.894]]}, "atoms_between_A": [["Al", 1.012, 0.774, 3.557], ["Ni", 1.012, 3.26, 3.551], ["Al", 3.037, 2.426, 4.726], ["Ni", 3.037, 4.901, 4.737], ["Al", 1.012, 4.081, 5.907], ["Ni", 1.012, 1.591, 5.884], ["Al", 3.037, 0.76, 7.065], ["Ni", 3.037, 3.244, 7.059], ["Al", 1.012, 2.407, 8.202], ["Ni", 1.012, 4.891, 8.321], ["Ni", 3.037, 1.628, 9.363], ["Al", 3.037, 4.076, 9.425], ["Ni", 1.012, 3.102, 10.53], ["Al", 1.012, 0.666, 10.612], ["Al", 3.037, 2.533, 11.667], ["Si", 3.037, 0.162, 12.363], ["Ni", 1.012, 1.341, 12.947], ["Al", 1.012, 3.726, 13.207], ["Al", 3.037, 1.919, 14.419], ["Ni", 3.038, 4.368, 14.502], ["Ni", 1.012, 2.794, 15.497], ["Al", 1.013, 0.316, 15.574], ["Ni", 3.037, 1.098, 16.719], ["Al", 3.037, 3.574, 16.777], ["Al", 1.013, 1.937, 17.899], ["Ni", 1.013, 4.414, 17.926], ["Ni", 3.037, 2.755, 19.081], ["Al", 3.038, 0.284, 19.079], ["Al", 1.013, 3.591, 20.253], ["Ni", 1.013, 1.115, 20.252], ["Al", 3.038, 1.939, 21.42], ["Ni", 3.038, 4.422, 21.426], ["Al", 1.013, 0.279, 22.59], ["Ni", 1.013, 2.757, 22.588]], "upper_crystal": {"fills_the_heights_above_A": 23.175, "vectors_A": [[-4.05, 0.0, 0.0], [0.0, -4.9602, 0.0], [2.025, -1.6534, 1.1691]], "atoms_A": [["Ni", 1.013, 4.412, 17.914], ["Al", 1.013, 3.585, 20.252]]}}, "run_times": ["r²SCAN relaxation between two leads, in our DFT code (58 atoms): 12 s on one H200.", "r²SCAN relaxation of a bicrystal and its third vector, in our DFT code, 2 runs (88 to 176 atoms): 51 to 77 s each on 32 vCPUs (AMD EPYC).", "r²SCAN relaxation of a bicrystal and its third vector, in our DFT code, 2 runs (88 to 176 atoms): 11 s each on one H200.", "r²SCAN relaxation between two leads, in our DFT code, 3 runs (58 to 232 atoms): 43 to 976 s each on 32 vCPUs (AMD EPYC, Intel Xeon).", "r²SCAN transmission in our DFT code, 3 runs (86 to 344 atoms): 40 to 428 s each on one H100.", "PBEsol transmission in our DFT code, 2 runs (172 to 344 atoms): 116 to 332 s each on one H100.", "LAK transmission in our DFT code, 2 runs (172 to 344 atoms): 178 to 531 s each on one H100.", "PBEsol transmission in our DFT code, 2 runs (86 atoms): 320 to 1,078 s each on 32 vCPUs (AMD EPYC, Intel Xeon).", "LAK transmission in our DFT code, 2 runs (86 atoms): 248 to 494 s each on 32 vCPUs (AMD EPYC).", "r²SCAN relaxation of a bicrystal and its third vector, in our DFT code, 2 runs (44 atoms): 21 to 43 s each on 16 vCPUs (AMD EPYC).", "r²SCAN transmission in our DFT code (86 atoms): 360 s on 32 vCPUs (AMD EPYC)."]}